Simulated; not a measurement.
{"guest": "Br", "face": "Ir(100)", "about": "Br in place of Ir, from the face inwards. That bears on whether it gathers at the face of a growing film of Ir, or is buried in it. The real clean face rebuilds into a denser layer, for which this cell has no room.", "method": "Plane-wave PAW DFT in VASP 6.6.1, with its usual datasets at 450 eV. rev-vdW-DF2 made the structures, from the proposals of the learned potential PET-MAD. RPBE, BEEF-vdW and r²SCAN+rVV10 are single points on those, with all lengths scaled to each one's own lattice. The face is an ideal one, in a small cell with no other defect, and energies are electronic unless they say otherwise. The slab is Ir48, 9.6 Å thick with its lowest 16 atoms held, in a cell of 0.60 nm² by 23.2 Å. Its k-mesh is 3×3 for structures and 5×5 for energies, which are extrapolated from a Gaussian smearing of 0.2 eV, and have a dipole correction. The slab's runs have no spin, and each state was tested for a magnet from one start in rev-vdW-DF2. Against rev-vdW-DF2's, lengths are +0.7% in RPBE, +0.6% in BEEF-vdW, -0.4% in r²SCAN+rVV10. The guest is counted from HBr less ½ H2, in the gas, and the atom that it replaces from solid Ir.", "search": "One Ir atom was replaced in each of 3 of its planes. At each site, PET-MAD relaxed 32 starts up to 1.5 Å off the site, and DFT the lowest one or two that stayed within 2.4 Å of it and left the other atoms on theirs. Any structure in which whole planes of the film had slid was set aside, even if lower, since these values are for the unfaulted film. The guest may be lower between the atoms, on top of the face, or where a neighbour has filled the site, none of which is sought here, and nor is any barrier.", "known_errors": ["Our check against measurements, mostly quoted ones, had only lone atoms in pure metals, with no halogen and only two on a lattice site. It added the interstitials' zero-point energies. For the deepest H's energy against the enthalpy of solution in the bulk, in 14 cases (H), rev-vdW-DF2 was off by a mean 0.11 eV (24% of their mean size), and by 21% in the changes between them, which met our mark. The first figure is 42% in RPBE, 52% in BEEF-vdW and 23% in r²SCAN+rVV10. For the face's state against the deepest, beside the enthalpy of segregation, in 15 cases (C, S, Si and H), rev-vdW-DF2 was off by a mean 0.29 eV (23% of their mean size), and by 56% in the changes between them, which missed our mark. The first figure is 25% in RPBE, 25% in BEEF-vdW and 30% in r²SCAN+rVV10. Those on a lattice site were off by 0.70 eV (50%) and 0.75 eV (79%), against measurements that we had marked beforehand as weak.", "In random samples, the differences between a case's states and tops moved by a mean 0.01 eV (1% of their mean size) and at most 0.10 eV, in 174 cases, with two more k-points each way in rev-vdW-DF2. Lone atoms' formation energies then moved by a mean 0.01 eV (1% of their mean size) and at most 0.14 eV, in 171 cases. The Bader charges' grid wasn't tested.", "Our DFT code, a second code with its own datasets, differed on the energies between states and tops by a mean 0.02 eV (1% of their mean size) and at most 0.14 eV, in 122 cases, and in r²SCAN+rVV10 by a mean 0.02 eV (1% of their mean size) and at most 0.15 eV, in 122 cases. It didn't repeat the formation energies.", "On lattice sites, a larger slab moved those differences in rev-vdW-DF2 by a mean 0.11 eV (13% of their mean size) and at most 0.53 eV, in 18 cases, and the formation energies by a mean 0.09 eV (5% of their mean size) and at most 0.59 eV, in 20 cases.", "Between the atoms, a larger slab moved those differences in rev-vdW-DF2 by a mean 0.08 eV (4% of their mean size) and at most 0.37 eV, in 9 cases, and the formation energies by a mean 0.05 eV (4% of their mean size) and at most 0.20 eV, in 9 cases.", "With three times the starts, on the same potential, 1 of 119 states and 1 of 15 tops were new or over 0.05 eV lower."], "sites": [{"site_under_the_outermost_atoms_Å": 0.0, "outcome": "No minimum was found with the guest on that site. DFT's starts ended 3 with the guest over 2.4 Å from the site."}, {"site_under_the_outermost_atoms_Å": 1.8, "the_guest_lies": "beside or over the vacancy, rather than in it", "formation_energy_eV": {"rev-vdW-DF2": 3.91, "RPBE": 4.34, "BEEF-vdW": 4.05, "r²SCAN+rVV10": 4.05, "range": "0.43 eV, 11% of their mean size", "signs": "agree"}, "energy_over_that_at_3.8_Å_eV": {"rev-vdW-DF2": -0.77, "RPBE": -0.99, "BEEF-vdW": -0.87, "r²SCAN+rVV10": -1.19, "range": "0.42 eV, 44% of their mean size", "signs": "agree"}, "in_rev-vdW-DF2": {"move_off_the_site_Å": 1.14, "height_over_the_clean_face's_outermost_atoms_Å": -0.68, "nearest_neighbours_Å": {"Ir": [2.39, 2.39, 2.39, 2.39]}, "bader_charge_e": 0.03, "largest_move_of_a_film_atom_Å": 0.35, "it_and_its_neighbours_Å": "Br 0.00 0.00 -0.68; Ir 0.00 -2.22 0.19; Ir 0.00 2.22 0.19; Ir -2.22 0.00 0.19; Ir 2.22 0.00 0.19"}}, {"site_under_the_outermost_atoms_Å": 3.8, "the_guest_lies": "in the site", "formation_energy_eV": {"rev-vdW-DF2": 4.68, "RPBE": 5.34, "BEEF-vdW": 4.91, "r²SCAN+rVV10": 5.24, "range": "0.66 eV, 13% of their mean size", "signs": "agree"}, "in_rev-vdW-DF2": {"move_off_the_site_Å": 0.25, "height_over_the_clean_face's_outermost_atoms_Å": -3.52, "nearest_neighbours_Å": {"Ir": [2.65, 2.65, 2.66, 2.66, 2.79, 2.8, 2.81, 2.81, 2.94, 2.94, 2.95, 2.95]}, "bader_charge_e": 0.03, "largest_move_of_a_film_atom_Å": 0.09, "it_and_its_neighbours_Å": "Br 0.00 0.00 -3.52; Ir -1.96 0.01 -1.74; Ir 0.01 -1.96 -1.74; Ir 0.01 1.98 -1.74; Ir 1.98 0.01 -1.74; Ir -1.97 -1.97 -3.76; Ir -1.97 1.98 -3.76; Ir 1.98 -1.97 -3.76; Ir 1.98 1.98 -3.76; Ir -1.94 0.01 -5.72; Ir 0.01 -1.94 -5.72; Ir 0.01 1.96 -5.72; Ir 1.96 0.01 -5.72"}}], "doubts": ["Some of these results are doubtful; see the notes after them."], "notes_on_the_results": {"doubts": ["The state at 1.8 Å isn't the lowest that was found. A structure with the guest over 2.4 Å from the site lies 3.89 eV lower, in rev-vdW-DF2 on the structures' mesh, and such structures weren't sought for themselves."]}, "run_times": ["rev-vdW-DF2 single points on a crystal at several volumes in VASP (1 atoms): 359 s on 16 vCPUs (AMD EPYC).", "RPBE single points on a crystal at several volumes in VASP (1 atoms): 35 s on 16 vCPUs (AMD EPYC).", "BEEF-vdW single points on a crystal at several volumes in VASP (1 atoms): 226 s on 16 vCPUs (Intel Xeon).", "r²SCAN+rVV10 single points on a crystal at several volumes in VASP (1 atoms): 80 s on 16 vCPUs (AMD EPYC).", "a search with the learned potential PET-MAD, 4 runs (48 atoms): 39 to 110 s each on 16 vCPUs (AMD EPYC, Intel Xeon).", "rev-vdW-DF2 relaxation of a slab in VASP, with the learned potential PET-MAD choosing the steps, 8 runs (48 atoms): 438 to 1,863 s each on 16 vCPUs (AMD EPYC, Intel Xeon).", "rev-vdW-DF2 single point on a slab in VASP, with Bader's charges by critic2, 3 runs (48 atoms): 299 to 525 s each on 16 vCPUs (AMD EPYC, Intel Xeon).", "RPBE, BEEF-vdW and r²SCAN+rVV10 single points on a slab in VASP, 3 runs (48 atoms): 2,249 to 2,862 s each on 16 vCPUs (AMD EPYC).", "rev-vdW-DF2 test for spin in VASP, 3 runs (48 atoms): 1,022 to 1,344 s each on 16 vCPUs (AMD EPYC).", "rev-vdW-DF2 relaxation of a molecule, and its single points in four functionals, in VASP, 2 runs (2 atoms): 132 to 145 s each on 16 vCPUs (AMD EPYC)."]}